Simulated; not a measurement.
{"property": "charge levels of a point defect", "host": "rhombohedral LaAlO₃", "formula": "LaAlO3", "space_group": "R-3c", "defect": "Ca on a site of La", "symbol": "Ca_La", "method": "The defects' values and the gaps are calculated by DFT, and not measured. The main ones are the hybrid HSE06's, with PBE0's and r²SCAN's beside them where those were obtained. The program is the DFT code, a plane-wave PAW code, at 420 eV, with one mean-value k-point in each supercell. In every functional the cell is held at r²SCAN's lattice, and the host's sites and the distances between them are r²SCAN's. At each charge r²SCAN relaxed many starts in the small cell (sites, bonds made or broken, spins and random moves), and the best of those in the main cell. HSE06 then relaxed the best few at the charges that might be stable, with further starts where a carrier might settle on one atom. PBE0, whose gap is wider, relaxed HSE06's lowest states again. Charged cells have Kumagai and Oba's correction (Phys. Rev. B 89, 195205), by our own code, with the static permittivity. Band edges are the perfect crystal's in the same functional, a hybrid's from a coarse mesh plus r²SCAN's change to a fine one, and they aren't shifted to the measured gap. A hybrid's band edges have the atoms where its own relaxed perfect supercell has them. As a check of the size, r²SCAN's lowest structures were relaxed again in the large cell. There is no spin–orbit coupling, dispersion term or vibrational energy. Each run's spin is collinear and fixed. Open shells with no net spin were tried only on dangling bonds in a covalent crystal, or where some moments had turned over by themselves. Holes on separate anions were mostly tried only with parallel spins, so their net spin is undecided.", "known_error": "Against 60 measured levels of pairs, most of them in Si and none a deep one in an oxide, this method's HSE06 missed by 0.09 eV on average and by at most 0.42, so close levels or spins may be in the wrong order, and 14 of the 60 came out metastable or at or beyond a band's edge. Against 18 measured binding energies HSE06 missed by 0.21 eV on average and by at most 0.74, nearly always binding too strongly. Other functionals' values weren't checked against measurements. Levels in wide-gap oxides and nitrides are probably less sure, since they move with the share of exact exchange. The large cell moved about 95% of r²SCAN's levels and bindings by 0.09 eV or less, though it tends to move a layered host's further. Searching 61 defects again, with three times the random moves, found a lower state in HSE06 for 5 of them, by 0.2 to 0.5 eV, and at 7 of 183 stable charges.", "definitions": "Each charge has the lowest sites, shape and spin that were found for it, so a level may join states on unlike sites. Levels are thermodynamic. Stable charges, structures and unlabelled values are HSE06's. A level at or just beyond an edge is of a localised state, and may lie inside the real gap, above all where HSE06's is too narrow. Another functional's values are for the same charges, from its own valence band, and may lie outside its own gap. They're left out where no such state was obtained in it, or its lowest isn't counted. A state isn't counted if a carrier has over 30% of its weight spread on the far half of the atoms, so shallow, hydrogen-like levels are missing, and such a donor or acceptor shows as charged across the gap. Nor is one in which the host breaks down at an extreme charge, by joining its anions with more holes than the parts bring or by further atoms leaving their sites, though most that have a milder charge's shape do count, as do most pairs with v_O at +2. Such states weren't searched in full. A state's energy is its cell's less the perfect cell's, with its electrons exchanged at the valence band's top and no reservoir for its atoms. Its nearest atoms are in Å from its middle. An atom's moment is the spin in its share of the cell, which can be a neighbour's dangling bond's. A small v is a vacancy.", "notes_with_values_in_HSE06_unless_they_name_another_method": [], "band_gap_eV": {"HSE06": 5.46, "PBE0": 6.2, "r2SCAN": 4.4}, "stable_charges_in_HSE06": [1, 0, -1], "charge_transition_levels": [{"transition": "(+1/0)", "above_valence_band_eV": {"HSE06": 0.13, "PBE0": 0.49}, "below_conduction_band_in_HSE06_eV": 5.33}, {"transition": "(0/-1)", "above_valence_band_eV": {"HSE06": 0.27, "PBE0": 0.63}, "below_conduction_band_in_HSE06_eV": 5.2}], "states": [{"method": "HSE06", "charge": 2, "stable_for_fermi_levels_eV": null, "net_spin_μB": 3, "structure": "One Ca lies on a 12-fold site of La, with 12 O at 2.48 to 3.02 Å. Its largest moments, in μB, are 0.57 on O, 0.48 on O, 0.42 on O, 0.38 on O, 0.30 on O and 0.12 on O.", "energy_eV": {"HSE06": 4441.247}, "of_which_Kumagai_Oba_correction_eV": -0.03}, {"method": "HSE06", "charge": 1, "stable_for_fermi_levels_eV": [0.0, 0.13], "net_spin_μB": 2, "structure": "One Ca lies on a 12-fold site of La, with 11 O at 2.35 to 2.77 Å. Its largest moments, in μB, are 0.43 on O, 0.42 on O, 0.39 on O and 0.38 on O.", "energy_eV": {"HSE06": 4441.232}, "of_which_Kumagai_Oba_correction_eV": -0.071, "nearest_atoms": ["Ca 0.00 0.00 0.00", "O -1.18 2.04 0.00", "O 2.55 -0.18 0.00", "O -1.12 -2.30 0.00", "O 1.32 -0.91 -2.00", "O 0.12 -1.60 2.00", "O 1.29 0.86 2.19", "O -1.40 -0.69 -2.19", "O 0.19 1.51 -2.28", "O -1.41 0.59 2.28", "O 1.53 2.31 -0.08", "O -2.77 -0.17 0.08", "O 1.56 -2.71 0.00", "Al 0.06 2.97 -1.09", "Al -2.61 1.43 1.09", "Al 0.04 -0.08 -3.26", "Al 0.04 -0.08 3.26", "Al 2.71 1.46 1.09", "Al -2.63 -1.62 -1.09", "Al 2.78 -1.72 -1.09", "Al 0.09 -3.27 1.10"]}, {"method": "HSE06", "charge": 0, "stable_for_fermi_levels_eV": [0.13, 0.27], "net_spin_μB": 1, "structure": "One Ca lies on a 12-fold site of La, with 12 O at 2.41 to 3.01 Å. Its largest moments, in μB, are 0.46 on O and 0.34 on O.", "energy_eV": {"HSE06": 4441.362}, "of_which_Kumagai_Oba_correction_eV": 0, "nearest_atoms": ["Ca 0.00 0.00 0.00", "O -1.11 2.14 -0.07", "O -1.11 -2.22 -0.14", "O 0.25 -1.49 2.06", "O 1.37 -0.77 -2.06", "O 2.60 -0.04 -0.06", "O -1.36 0.70 2.21", "O -1.35 -0.56 -2.27", "O 1.35 1.00 2.13", "O -2.72 -0.04 0.01", "O 0.24 1.65 -2.36", "O 1.59 2.46 -0.15", "O 1.60 -2.55 -0.06", "Al -2.55 1.56 1.02", "Al -2.55 -1.52 -1.15", "Al 0.11 0.02 3.19", "Al 0.11 -3.07 1.02", "Al 0.11 3.09 -1.15", "Al 0.10 0.05 -3.32", "Al 2.76 1.60 1.02", "Al 2.82 -1.58 -1.16"]}, {"method": "HSE06", "charge": -1, "stable_for_fermi_levels_eV": [0.27, 5.46], "net_spin_μB": 0, "structure": "One Ca lies on a 12-fold site of La, with 12 O at 2.48 to 2.90 Å.", "energy_eV": {"HSE06": 4441.627}, "of_which_Kumagai_Oba_correction_eV": 0.179, "nearest_atoms": ["Ca 0.00 0.00 0.00", "O -1.24 2.15 0.00", "O 2.48 0.00 0.01", "O -1.24 -2.16 0.00", "O 1.26 -0.94 -2.20", "O 0.18 -1.56 2.21", "O -1.45 -0.61 -2.20", "O 0.18 1.57 -2.21", "O 1.26 0.95 2.22", "O -1.46 0.63 2.22", "O 1.45 2.51 0.00", "O 1.45 -2.52 0.00", "O -2.90 -0.01 0.02", "Al 0.00 0.00 -3.25", "Al 2.66 -1.53 -1.08", "Al -0.01 -3.07 1.09", "Al -0.01 3.08 -1.08", "Al -2.67 -1.54 -1.08", "Al 2.66 1.54 1.09", "Al 0.00 0.00 3.26", "Al -2.67 1.54 1.09"]}], "search": {"charges_tried": [-3, -2, -1, 0, 1, 2], "r2SCAN_relaxations_in_the_small_cell": 323, "r2SCAN_relaxations_in_the_main_cell": 19, "HSE06_relaxations": 17}, "host_crystal": {"lattice": "relaxed in r²SCAN", "primitive_cell_Å": ["-2.6840 1.5496 4.3700", "-2.6840 -1.5496 -4.3700", "0.0000 -3.0992 4.3700"], "atoms_Å": ["La -2.6840 -1.5496 -1.0925", "La -2.6840 -1.5496 5.4625", "Al 0.0000 0.0000 0.0000", "Al -2.6840 -1.5496 2.1850", "O -2.8458 0.0000 3.2775", "O -2.5221 -3.0992 1.0925", "O -3.9450 -2.4646 3.2775", "O -1.4229 -0.6346 1.0925", "O -1.2610 -2.1842 3.2775", "O -4.1069 -0.9150 1.0925"], "static_permittivity_in_r2SCAN_xx_yy_zz": [25.7, 25.7, 28.8], "supercells": {"small": {"atoms": 80, "nearest_image_Å": 10.7}, "main": {"atoms": 160, "nearest_image_Å": 13.1, "matrix": [[-1, 1, -1], [-1, 1, 3], [3, 1, -1]], "k_point": [0.23, -0.23, -0.25]}, "large": {"atoms": 330, "nearest_image_Å": 16.1}}}, "run_times": ["search of many r²SCAN relaxations, four at a time, in the small cell, 6 runs (80 atoms): 712 to 1,753 s each on 16 vCPUs (AMD EPYC).", "r²SCAN relaxation, in the main cell, 20 runs: 46 to 367 s each on 8 vCPUs (AMD EPYC).", "HSE06 band edges, in the primitive cell (10 atoms): 12 s on 32 vCPUs (AMD EPYC).", "r²SCAN band edges, in the primitive cell, 2 runs (10 atoms): 6 to 11 s each on 32 vCPUs (AMD EPYC).", "HSE06 relaxation, in the main cell, 18 runs: 6 to 36 s each on one H100.", "r²SCAN relaxation, in the large cell, 4 runs: 5 to 10 s each on one H100.", "PBE0 relaxation, in the main cell, 5 runs: 6 to 25 s each on one H100.", "PBE0 band edges, in the primitive cell (10 atoms): 12 s on 32 vCPUs (AMD EPYC).", "HSE06 band edges, in the primitive cell (10 atoms): 35 s on 16 vCPUs (Intel Xeon).", "PBE0 band edges, in the primitive cell (10 atoms): 26 s on 16 vCPUs (Intel Xeon)."]}